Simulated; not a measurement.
{"material": "amorphous SiO₂/largely crystalline HfO₂ with an oxide layer of 75% Nb and 25% Sc", "family": "dipole layers between amorphous silica and largely crystalline hafnia", "design": {"dopant": "Sc", "codopant": "Nb", "share": 75}, "added_cations_1e14_per_cm2": {"Nb": 5.44, "Sc": 1.81}, "method": "Learned potentials made this structure. NEP89 quenched the two films, and PET-MAD relaxed them, and then, with every mass set to 25 u, melted the middle of the stack at 5000 K, held it at 3200 K for 4.5 ps, cooled it to 1400 K in 9 ps and then to 100 K, and relaxed it. r²SCAN at 500 eV (PAW, Γ point, dipole correction) then relaxed it for up to 12 steps, towards 0.12 eV/Å. Atoms tagged 0 stayed where the potentials put them, and those tagged 2 moved as one body. The undoped stacks' and crystalline oxides' values were calculated beforehand in the DFT code, with the same PAW files. A threshold shift is the vacuum step of a blank, which is the same stack with a layer of HfO₂, less this stack's.", "check_against_measurements": "This method missed its check: for six elements, differences between mean shifts were 0.32 V off, where 0.25 was allowed and predicting no change gives 0.44. That supports a large change's direction, and not its size. The other quantities are unchecked. No measured shift was compared for Nb. Measured with Sc alone, in other stacks: −0.05 V for a whole film of its oxide, with fixed charge taken out (Adachi et al., ECS Transactions 11(4), 157, 2007).", "limits": "There is no silicon channel, gate metal or fixed charge, and the layer was put at the interface by hand. The potentials have no explicit long-range electrostatics. PET-MAD's energies favour large dipoles more than r²SCAN's do, so it probably exaggerates differences between layers. The slab's free faces can set its gap. The melt's height is fixed by an assumed volume for each oxide, which the added thickness mostly repeats.", "note": "This is one small glass. Its step scatters from glass to glass by 0.6 to 1.2 V, depending on the layer, so only the mean of many is a prediction. A state's shares are as the DFT code divides it among the atoms, and another division would give other shares.", "zero_of_the_shifts": "The blank only adds HfO₂ to HfO₂, which should shift nothing, yet its vacuum step lies 0.26 ± 0.05 V from that of the stack with no layer, for an unknown cause. So the zero of these shifts is unsure by about that much, and those from the blank were mostly more negative than the measured ones. This layer's mean shift is negative from the blank and positive from the stack with no layer, so the calculation doesn't show which way it moves a threshold.", "threshold_shift_of_all_cells_V": {"mean": -0.205, "standard_error": 0.066, "cells": 126, "mean_from_the_stack_with_no_layer": 0.056}, "r2SCAN": {"vacuum_step_hafnia_less_silica_eV": -1.142, "slab_gap_eV": 3.342, "highest_filled_state_shares": {"O": 0.95, "Si": 0.01, "Hf": 0.03, "Nb": 0.0, "Sc": 0.0}, "lowest_empty_state_shares": {"O": 0.31, "Si": 0.01, "Hf": 0.01, "Nb": 0.66, "Sc": 0.01}, "threshold_shift_V": -0.476, "largest_force_left_eV_per_angstrom": 0.104, "dopants": {"Nb": {"effective_coordination_number": 4.55, "oxygen_bond_angstrom": 1.907, "share_of_its_oxygens_on_Si": 0.24, "share_of_its_oxygens_on_Hf": 0.43}, "Sc": {"effective_coordination_number": 5.39, "oxygen_bond_angstrom": 2.103, "share_of_its_oxygens_on_Si": 0.2, "share_of_its_oxygens_on_Hf": 0.8}}, "Si_O_Si_bridges": 44, "oxygens_on_one_Si": 8, "O_O_bonds": 0}, "structure_from_the_learned_potentials": {"cell_angstrom": [10.5, 10.5, 30.0], "elements": "O O O O O O Si Si O Si Si O Si Si O O O Si O O O O O Si O Si O O O O O O Si O O Si Si Si O Si O O O O Si O O O Si O O Si Si Si O Si O O O Si O Si O O O Si O O O Si O O O Hf O Hf O O Hf O O O O O Hf Hf O O O O O O Hf O Hf O O O O Hf O O O O O O Hf Hf Hf Hf O O Hf O O O Hf Hf O O O Hf O O O Hf Hf Hf O Hf O O O Hf Hf O O Hf O O O O O Hf Nb O O O O O O Nb O O Sc O O O O O Nb Sc O O O O Nb Nb O Nb", "tags": "01001011010111000000111110000110010111011001010100001110001000111111111121122112221212221211211211112221111212112222212221212222212112111211211111111111111111111111111111", "positions_angstrom": [[6.141, 8.973, 7.609], [0.09, 3.834, 11.996], [9.391, 1.949, 9.369], [10.166, 5.298, 6.563], [1.206, 7.839, 10.091], [6.963, 2.756, 8.721], [8.342, 3.203, 9.496], [3.56, 0.137, 14.853], [1.742, 6.793, 5.791], [4.571, 8.692, 10.718], [8.683, 5.002, 7.169], [8.529, 0.005, 11.401], [9.022, 3.816, 12.394], [2.575, 8.399, 13.16], [5.403, 3.307, 6.763], [3.148, 7.397, 7.967], [1.824, 9.548, 8.292], [3.17, 6.574, 6.563], [3.683, 3.306, 8.741], [4.172, 9.455, 9.358], [6.027, 9.306, 11.015], [9.009, 2.642, 13.516], [9.597, 6.88, 11.185], [3.972, 3.198, 10.421], [4.624, 7.099, 10.494], [0.199, 6.823, 6.313], [8.494, 9.266, 6.885], [4.538, 7.1, 5.834], [6.724, 8.22, 5.313], [4.774, 1.945, 11.19], [5.974, 2.916, 13.403], [7.877, 6.436, 6.947], [0.592, 8.653, 8.879], [2.475, 3.266, 11.046], [10.077, 9.801, 9.362], [9.003, 0.381, 9.861], [0.684, 7.099, 11.399], [7.24, 9.664, 12.003], [7.638, 0.006, 9.123], [8.122, 6.629, 11.836], [5.982, 1.797, 15.643], [3.407, 5.007, 6.814], [8.854, 4.558, 8.742], [1.605, 5.781, 11.473], [5.357, 8.448, 6.252], [8.44, 5.313, 12.802], [4.016, 9.436, 6.594], [3.526, 8.908, 11.94], [8.147, 7.855, 6.103], [7.968, 3.675, 6.483], [6.979, 1.038, 6.776], [7.304, 10.127, 7.596], [5.298, 1.599, 12.733], [5.492, 5.784, 10.213], [7.889, 9.334, 14.876], [4.506, 4.257, 7.73], [0.11, 7.644, 7.715], [5.345, 5.358, 8.643], [7.727, 8.122, 12.459], [3.329, 9.028, 8.042], [9.567, 7.525, 5.335], [6.842, 2.643, 7.111], [8.137, 3.413, 11.083], [10.096, 0.019, 14.247], [3.154, 7.047, 13.852], [9.753, 1.629, 14.588], [4.811, 4.503, 10.939], [4.921, 9.759, 15.251], [7.001, 6.14, 10.748], [1.635, 4.258, 11.998], [1.054, 8.052, 12.663], [4.023, 1.118, 13.62], [10.252, 3.643, 24.685], [6.702, 9.495, 19.381], [10.217, 8.001, 20.899], [10.251, 10.333, 23.159], [5.001, 9.215, 22.872], [6.758, 2.641, 20.784], [4.953, 6.853, 20.524], [5.0, 6.493, 22.673], [5.002, 3.963, 22.863], [6.749, 3.644, 24.682], [8.532, 0.607, 19.176], [8.501, 9.218, 22.866], [4.986, 1.542, 20.585], [6.751, 5.082, 23.153], [10.253, 6.449, 24.624], [10.249, 1.2, 24.636], [7.423, 5.089, 15.42], [1.5, 9.213, 22.868], [1.72, 5.462, 18.872], [3.192, 5.403, 21.036], [1.5, 7.741, 24.256], [3.06, 7.898, 20.404], [3.341, 4.113, 19.416], [8.502, 3.968, 22.87], [0.052, 2.724, 20.601], [7.023, 3.544, 17.272], [10.16, 5.407, 20.652], [8.198, 1.891, 17.556], [5.009, 1.242, 22.675], [8.501, 6.496, 22.67], [3.248, 8.889, 24.687], [6.651, 0.098, 21.039], [4.348, 3.947, 15.895], [3.306, 0.067, 20.983], [6.595, 4.156, 19.337], [1.501, 2.494, 24.261], [8.434, 6.884, 20.533], [5.0, 7.742, 24.259], [10.115, 10.007, 17.08], [4.926, 5.463, 19.082], [10.253, 5.08, 23.153], [3.252, 6.447, 24.628], [1.505, 6.49, 22.67], [10.249, 8.891, 24.683], [3.251, 10.328, 23.158], [10.176, 9.492, 19.374], [6.75, 6.45, 24.627], [6.751, 8.892, 24.685], [8.502, 1.248, 22.675], [3.403, 9.478, 19.144], [1.503, 3.961, 22.866], [8.707, 7.518, 16.371], [3.252, 3.641, 24.683], [3.252, 5.079, 23.153], [8.5, 7.746, 24.255], [5.002, 2.496, 24.257], [3.254, 1.199, 24.628], [8.713, 1.853, 20.733], [1.497, 1.241, 22.678], [8.457, 8.463, 19.104], [6.724, 7.925, 20.856], [6.751, 10.334, 23.16], [0.092, 3.953, 18.934], [10.25, 0.186, 21.025], [1.875, 2.889, 18.554], [8.501, 2.495, 24.262], [4.958, 0.267, 19.01], [10.051, 5.177, 17.248], [6.755, 1.201, 24.635], [8.536, 3.362, 19.25], [2.594, 5.756, 16.256], [1.341, 6.724, 20.52], [3.486, 5.318, 14.581], [2.49, 9.583, 14.237], [5.124, 8.277, 19.013], [7.745, 5.928, 18.691], [4.97, 2.954, 19.034], [0.66, 7.827, 15.641], [1.545, 0.048, 18.924], [6.6, 0.035, 15.541], [10.088, 2.375, 17.656], [7.017, 10.415, 17.342], [1.636, 1.414, 20.599], [8.479, 1.402, 15.625], [2.363, 4.284, 13.465], [2.963, 0.808, 16.162], [6.785, 5.385, 21.014], [6.457, 0.331, 12.966], [6.026, 3.72, 15.204], [1.344, 1.495, 17.029], [0.584, 2.158, 15.261], [3.244, 2.681, 20.846], [0.728, 7.774, 18.709], [5.227, 5.296, 14.058], [8.363, 5.822, 16.889], [9.726, 9.139, 15.538], [2.905, 8.377, 17.372], [1.643, 7.13, 17.112]]}, "structure_after_r2SCAN": {"cell_angstrom": [10.5, 10.5, 30.0], "elements": "O O O O O O Si Si O Si Si O Si Si O O O Si O O O O O Si O Si O O O O O O Si O O Si Si Si O Si O O O O Si O O O Si O O Si Si Si O Si O O O Si O Si O O O Si O O O Si O O O Hf O Hf O O Hf O O O O O Hf Hf O O O O O O Hf O Hf O O O O Hf O O O O O O Hf Hf Hf Hf O O Hf O O O Hf Hf O O O Hf O O O Hf Hf Hf O Hf O O O Hf Hf O O Hf O O O O O Hf Nb O O O O O O Nb O O Sc O O O O O Nb Sc O O O O Nb Nb O Nb", "tags": "01001011010111000000111110000110010111011001010100001110001000111111111121122112221212221211211211112221111212112222212221212222212112111211211111111111111111111111111111", "positions_angstrom": [[6.141, 8.973, 7.609], [0.009, 3.782, 11.924], [9.391, 1.949, 9.369], [10.166, 5.298, 6.563], [1.244, 7.827, 10.058], [6.963, 2.756, 8.721], [8.338, 3.201, 9.48], [3.333, 0.355, 14.802], [1.742, 6.793, 5.791], [4.532, 8.715, 10.74], [8.683, 5.002, 7.169], [8.476, 0.057, 11.41], [8.943, 3.875, 12.326], [2.449, 8.559, 13.127], [5.403, 3.307, 6.763], [3.148, 7.397, 7.967], [1.824, 9.548, 8.292], [3.17, 6.574, 6.563], [3.683, 3.306, 8.741], [4.172, 9.455, 9.358], [5.983, 9.325, 11.054], [8.818, 2.737, 13.462], [9.542, 6.993, 11.069], [3.915, 3.251, 10.408], [4.573, 7.118, 10.52], [0.199, 6.823, 6.313], [8.494, 9.266, 6.885], [4.538, 7.1, 5.834], [6.724, 8.22, 5.313], [4.681, 1.974, 11.136], [5.864, 3.031, 13.333], [7.877, 6.436, 6.947], [0.592, 8.653, 8.879], [2.424, 3.353, 11.039], [10.077, 9.801, 9.362], [8.998, 0.382, 9.872], [0.621, 7.167, 11.363], [7.185, 9.731, 12.037], [7.638, 0.006, 9.123], [8.094, 6.712, 11.763], [6.074, 2.126, 15.733], [3.407, 5.007, 6.814], [8.854, 4.558, 8.742], [1.477, 5.82, 11.512], [5.357, 8.448, 6.252], [8.459, 5.398, 12.704], [4.016, 9.436, 6.594], [3.468, 8.989, 11.931], [8.147, 7.855, 6.103], [7.968, 3.675, 6.483], [6.979, 1.038, 6.776], [7.304, 10.127, 7.596], [5.182, 1.714, 12.683], [5.455, 5.815, 10.209], [7.638, 9.539, 14.634], [4.506, 4.257, 7.73], [0.11, 7.644, 7.715], [5.345, 5.358, 8.643], [7.704, 8.172, 12.435], [3.329, 9.028, 8.042], [9.567, 7.525, 5.335], [6.842, 2.643, 7.111], [8.051, 3.45, 11.038], [9.94, 0.13, 14.089], [2.985, 7.236, 13.895], [9.6, 1.711, 14.476], [4.777, 4.534, 10.929], [4.699, 10.002, 15.178], [6.966, 6.197, 10.701], [1.526, 4.289, 11.989], [0.954, 8.172, 12.588], [3.891, 1.346, 13.608], [9.855, 4.056, 24.487], [6.334, 9.854, 19.2], [9.857, 8.386, 20.736], [9.853, 10.747, 22.962], [4.603, 9.628, 22.675], [6.372, 3.062, 20.618], [4.562, 7.249, 20.336], [4.603, 6.906, 22.475], [4.604, 4.377, 22.665], [6.351, 4.057, 24.485], [8.086, 1.006, 18.902], [8.103, 9.632, 22.669], [4.624, 1.934, 20.384], [6.353, 5.495, 22.956], [9.856, 6.863, 24.427], [9.851, 1.613, 24.439], [7.246, 5.371, 15.088], [1.102, 9.627, 22.67], [1.352, 5.84, 18.685], [2.809, 5.796, 20.834], [1.102, 8.155, 24.059], [2.676, 8.3, 20.214], [2.984, 4.494, 19.222], [8.104, 4.382, 22.673], [-0.345, 3.079, 20.404], [6.784, 4.102, 17.073], [9.778, 5.79, 20.453], [7.818, 2.273, 17.301], [4.611, 1.656, 22.478], [8.103, 6.909, 22.473], [2.85, 9.303, 24.489], [6.315, 0.525, 20.838], [4.19, 4.209, 15.828], [2.936, 0.462, 20.77], [6.237, 4.563, 19.176], [1.103, 2.908, 24.064], [8.065, 7.273, 20.35], [4.602, 8.156, 24.062], [9.841, 10.183, 16.965], [4.555, 5.862, 18.897], [9.855, 5.493, 22.956], [2.854, 6.86, 24.431], [1.108, 6.904, 22.473], [9.851, 9.304, 24.486], [2.853, 10.741, 22.961], [9.821, 9.827, 19.171], [6.352, 6.863, 24.43], [6.354, 9.305, 24.488], [8.104, 1.662, 22.478], [3.046, 9.858, 18.931], [1.105, 4.375, 22.669], [8.334, 7.792, 16.231], [2.854, 4.054, 24.486], [2.854, 5.493, 22.956], [8.102, 8.159, 24.058], [4.605, 2.909, 24.06], [2.856, 1.612, 24.43], [8.29, 2.196, 20.514], [1.099, 1.655, 22.481], [8.1, 8.837, 18.953], [6.34, 8.318, 20.667], [6.353, 10.747, 22.963], [-0.298, 4.289, 18.756], [9.827, 0.57, 20.8], [1.508, 3.261, 18.39], [8.104, 2.909, 24.064], [4.616, 0.649, 18.812], [9.728, 5.519, 17.057], [6.358, 1.614, 24.438], [8.158, 3.711, 19.057], [2.3, 5.912, 16.2], [0.963, 7.113, 20.344], [3.25, 5.466, 14.55], [2.298, 9.806, 14.126], [4.744, 8.655, 18.83], [7.421, 6.292, 18.522], [4.627, 3.346, 18.827], [0.33, 7.978, 15.522], [1.19, 0.442, 18.728], [6.411, 0.231, 15.383], [9.727, 2.736, 17.433], [6.708, 10.453, 17.141], [1.259, 1.803, 20.408], [8.376, 1.425, 15.544], [2.166, 4.345, 13.492], [2.713, 1.011, 16.116], [6.395, 5.795, 20.824], [6.323, 0.462, 12.908], [5.86, 4.009, 15.038], [1.066, 1.806, 16.929], [0.415, 2.313, 15.112], [2.878, 3.074, 20.641], [0.374, 8.118, 18.548], [4.955, 5.416, 13.866], [8.013, 6.072, 16.704], [9.463, 9.32, 15.423], [2.565, 8.601, 17.23], [1.335, 7.319, 17.014]]}, "run_times": ["melt and quench of 2 cells with the learned potential PET-MAD, 64 runs (170 atoms): 2,147 to 6,907 s each on 4 vCPUs (AMD EPYC, Intel Xeon).", "r²SCAN relaxation, 126 runs (170 atoms): 148 to 974 s each on 16 vCPUs (AMD EPYC, Intel Xeon).", "HSE06 single point, 4 runs (170 atoms): 543 to 800 s each on 16 vCPUs (AMD EPYC, Intel Xeon)."]}